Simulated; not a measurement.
{"series": "A vacancy on As's site in GaAs, at each charge, as a scatterer of heat", "what_changes": "the charge", "about": "These values are gathered from the members' own records, and the series may have further members that aren't given here. A pair of members is compared in the methods that have both. The methods disagree on it if two put it in opposite orders, each by more than any stated margin, and it's otherwise too close to tell if one is within that margin. Signs are counted likewise. A percentage is null where the mean size is within the margin. Agreement between methods doesn't show that they're right.", "quantities": [{"quantity": "the thermal resistivity that 1e20 defects per cm³ add at 300 K, in m K/kW", "methods_and_checks": ["Each value is from VASP's force constants in that method, our T-matrix for one defect, and phono3py's Boltzmann equation, with our own sum over the three lowest branches. HSE06 and PBEsol take part of their force constants from r²SCAN, so the three aren't independent. Scattering by free carriers is left out, and for dopants that give them the measured added resistivity is typically four times r²SCAN's. For other impurities r²SCAN's is typically off by a factor of 1.6, either way. Both missed our pass mark of 1.5. Defects nearly always lower the conductivity, so the tally of signs says little here."], "members": [{"member": "a charge of +3", "r²SCAN": 37.1, "HSE06": 35.1, "PBEsol": 39.8}, {"member": "a charge of +1", "r²SCAN": 36.0, "HSE06": 35.0, "PBEsol": 41.9}], "agreement": {"all methods": {"on_each_member's_sign": {"agree": 2, "disagree": 0}, "on_each_pair's_order": {"agree": 0, "disagree": 1}}, "HSE06 against r²SCAN": {"on_each_member's_sign": {"agree": 2, "disagree": 0}, "on_each_pair's_order": {"agree": 1, "disagree": 0}, "mean_difference": -1.5, "mean_absolute_difference_as_percent_of_the_mean_size": 4.1, "mean_absolute_difference_in_changes_between_members_as_percent_of_their_mean_size": 90.9}, "PBEsol against r²SCAN": {"on_each_member's_sign": {"agree": 2, "disagree": 0}, "on_each_pair's_order": {"agree": 0, "disagree": 1}, "mean_difference": 4.3, "mean_absolute_difference_as_percent_of_the_mean_size": 11.8, "mean_absolute_difference_in_changes_between_members_as_percent_of_their_mean_size": 290.9}}}, {"quantity": "the fall in the conductivity, as a mean over directions, at 300 K with 1e20 defects per cm³, in per cent", "methods_and_checks": ["Each value is from VASP's force constants in that method, our T-matrix for one defect, and phono3py's Boltzmann equation, with our own sum over the three lowest branches. HSE06 and PBEsol take part of their force constants from r²SCAN, so the three aren't independent. Scattering by free carriers is left out, and for dopants that give them the measured added resistivity is typically four times r²SCAN's. For other impurities r²SCAN's is typically off by a factor of 1.6, either way. Both missed our pass mark of 1.5. Defects nearly always lower the conductivity, so the tally of signs says little here."], "members": [{"member": "a charge of +3", "r²SCAN": 61.6, "HSE06": 62.2, "PBEsol": 59.5}, {"member": "a charge of +1", "r²SCAN": 60.9, "HSE06": 62.1, "PBEsol": 60.7}], "agreement": {"margin": 1.0, "all methods": {"on_each_member's_sign": {"agree": 2, "disagree": 0}, "on_each_pair's_order": {"agree": 0, "disagree": 0, "too_close_to_tell": 1}}, "HSE06 against r²SCAN": {"on_each_member's_sign": {"agree": 2, "disagree": 0}, "on_each_pair's_order": {"agree": 0, "disagree": 0, "too_close_to_tell": 1}, "mean_difference": 0.9, "mean_absolute_difference_as_percent_of_the_mean_size": 1.5, "mean_absolute_difference_in_changes_between_members_as_percent_of_their_mean_size": null}, "PBEsol against r²SCAN": {"on_each_member's_sign": {"agree": 2, "disagree": 0}, "on_each_pair's_order": {"agree": 0, "disagree": 0, "too_close_to_tell": 1}, "mean_difference": -1.15, "mean_absolute_difference_as_percent_of_the_mean_size": 1.9, "mean_absolute_difference_in_changes_between_members_as_percent_of_their_mean_size": null}}}]}